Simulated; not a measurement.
{"formula": "LaBi3Te6", "space_group": "P2_1/m", "property": "refractive index and optical absorption", "method": {"name": "r²SCAN+rVV10 by independent particles, moved to HSE06's gap, without excitons, local fields, phonons or spin–orbit coupling", "program": "dft", "known_error": "In our test on PbTe, whose gap spin–orbit coupling nearly closes, this method falsely made it a solar cell of 28% efficiency."}, "notes": ["If p, d or f levels of Bi and Te form a band edge, spin–orbit coupling mixes them, which can brighten a weak or forbidden transition, though not one that parity forbids, and can shrink the spread between polarisations. r²SCAN+rVV10 misplaces the f levels of La, so the transitions from or to them are unreliable.", "The onsets share the error of HSE06's gap. In our tests on 56 compounds of Tl, Pb or Bi, HSE06 without spin–orbit coupling missed the measured gap by 0.5 eV on average, and was usually too wide.", "Coordinates of k are in the reciprocal axes of the conventional cell.", "The remaining notes are on the crystal's structure and ground state.", "The ground state's band edges weren't searched for again with spin–orbit coupling, so its gap with that may be too wide. The ground state's two gaps alone don't show whether spin–orbit coupling has inverted the bands.", "Without spin–orbit coupling, the gap in r²SCAN+rVV10 of a compound of Pb, Bi or Po can be far wider than the real one, as it is in PbTe and Bi₂Te₃.", "With spin–orbit coupling a gap in r²SCAN+rVV10 is usually too narrow, unless the bands are inverted, so it needn't be nearer the real one than the gap without."], "caution": "Some of these results are doubtful; see the notes after them.", "structure": {"cell": {"a": 13.141, "b": 4.403, "c": 13.132, "beta": 110.34}, "sites": [["La", "2e", 0.1959, 0.25, 0.0437], ["Bi", "2e", 0.3423, 0.25, 0.4501], ["Bi", "2e", 0.6028, 0.25, 0.1483], ["Bi", "2e", 0.9598, 0.25, 0.6953], ["Te", "2e", 0.1217, 0.25, 0.4759], ["Te", "2e", 0.2342, 0.25, 0.8005], ["Te", "2e", 0.5626, 0.25, 0.3862], ["Te", "2e", 0.6011, 0.25, 0.9201], ["Te", "2e", 0.7577, 0.25, 0.7478], ["Te", "2e", 0.9721, 0.25, 0.1081]], "relaxed_in": "r²SCAN+rVV10", "starting_structure": "a calculated one from the Alexandria database"}, "values": {"refractive_index_at_long_wavelengths": 3.95, "electronic_permittivity": 15.6, "refractive_index_at_589_nm": 5.61, "refractive_index_at_589_nm_by_polarisation": {"along b": 5.49, "at 34° from c": 5.38, "at 14° from a": 5.94}, "birefringence_at_long_wavelengths": 0.185, "birefringence_at_589_nm": 0.56, "abbe_number": null, "onset_of_direct_absorption_at_1_per_μm_eV": 1.32, "onset_above_band_gap_eV": 0.19, "onset_of_direct_absorption_at_10_per_μm_eV": 1.8, "direct_absorption_at_589_nm_per_μm": 38, "efficiency_of_an_ideal_solar_cell_0.5_μm_thick_by_direct_absorption_percent": 27.2}, "ground_state": {"method": "r²SCAN+rVV10", "program": "dft", "energy_above_hull_meV_per_atom": 27, "magnetic_order": "none"}, "notes_on_the_results": {"notes": ["Spin–orbit coupling takes much of HSE06's gap, so this spectrum, which lacks it, may be far from the real one.", "Every transition is moved up by 0.20 eV, which makes the least direct gap 1.13 eV, as in HSE06. That is also its band gap.", "The transition across r²SCAN+rVV10's least direct gap, at the zone-boundary point k = (0, 0, 0.5), is forbidden or nearly so: its Kane energy 2|p|²/m is under 0.01 eV. The first transition at that point whose mean Kane energy is 1 eV or more lies 0.53 eV higher.", "Some polarisation reaches 1 per μm at 1.28 eV, and at 1.50 eV all of them do, a spread of 0.22 eV. The first polarisation lies at 9° from a and the last perpendicular to the ab plane, 81° apart.", "Up to 8 eV, the mean ε₂, smoothed by 0.1 eV, has a peak of 26 at 3.0 eV.", "Light of 589 nm lies above the direct gap, so the index there is the real part of a complex one, which we haven't tested and which can change fast with the wavelength. The mean index doesn't rise from 656 nm to 486, where it is 5.41 and 4.63, so it has no Abbe number.", "Sunlight (AM1.5G) offers 43.5 mA/cm² above the band gap of 1.13 eV, of which a film 500 nm thick on a mirror, with no reflection at its front, absorbs 35.6. With only the radiative loss of a perfect absorber with that gap, a film's efficiency would be 27.2%.", "Spin–orbit coupling, which is left out, narrows the least direct gap by 0.74 eV, and may move the onsets by as much. A solar cell's efficiency could be far from this one.", "Spin–orbit coupling may invert these bands, which would make this spectrum's edge false."]}, "run_times": {"this_property": ["HSE06 single point with band energies (20 atoms, 18 k-points, bands at 5 k-points): 43 s on 32 vCPUs (AMD EPYC).", "r²SCAN+rVV10 single point with independent-particle optics (20 atoms, 48 k-points, 297 bands, k·p interpolation between the k-points): 74 s on 16 vCPUs (AMD EPYC).", "r²SCAN+rVV10 single point with independent-particle optics (20 atoms, 48 k-points, 1 k-point for the optics, 58 empty bands): 40 s on 16 vCPUs (AMD EPYC).", "Together these used 53 vCPU-minutes."]}}